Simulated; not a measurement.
{"formula": "HfNiIr2", "space_group": "P4/mmm", "property": "relaxed structure and formation energy", "method": {"name": "r²SCAN", "program": "dft", "known_error": "On alloys and other crystals with few anions or none in our tests, it missed measured formation enthalpies by 0.05 eV per atom and volumes by 1.5% on average. Its competing phases and elements may have used any of our builds. Put on one zero, their energies agreed within 0.13 meV per atom in nine of ten, but about one magnetic run in fifty ended in another state."}, "notes": ["A learned potential took the relaxation's first steps, and DFT finished it. No distortion of lower symmetry was looked for, except any that an order of spins or orbitals brings, so the crystal may be unstable against one.", "The values with spin–orbit coupling rest on a further run, with no atom moved. All the others leave it out.", "The hull is built from a list of measured and predicted phases of these elements, in the same method. Most of those were relaxed by a learned potential and then loosely by DFT, which in a few left the potential's cell as it was.", "In our tests the cohesive energies of 22 transition metals missed by 0.4 eV per atom on average, and a compound carries its elements' errors in proportion.", "The states at the Fermi level are averaged over about 0.1 eV.", "The formation energy is relative to hcp Hf, ferromagnetic fcc Ni and fcc Ir.", "Our list of phases has no other structure of this formula, so none was compared."], "values": {"formation_energy_eV_per_atom": -0.72, "energy_above_hull_meV_per_atom": 13, "cohesive_energy_eV_per_atom": 7.04, "band_gap_eV": 0.0, "states_at_fermi_level_per_eV_per_atom": 0.64, "unenhanced_sommerfeld_coefficient_mJ_per_K2_per_mol_of_atoms": 1.51, "density_g_per_cm3": 17.75, "volume_Å3_per_atom": 14.54, "magnetic_order": "none", "formation_energy_with_spin_orbit_eV_per_atom": -0.724, "band_gap_with_spin_orbit_eV": 0.0, "states_at_fermi_level_with_spin_orbit_per_eV_per_atom": 0.62, "dimensions_of_bonding": 3, "is_polar": false, "nearest_neighbours_Å": {"Hf–Ir": 2.72, "Ni–Ir": 2.72}, "neighbours": {"Hf": "8 Ir at 2.72 Å and 4 Ni at 2.77 Å [cuboctahedron]", "Ni": "8 Ir at 2.72 Å and 4 Hf at 2.77 Å [cuboctahedron]", "Ir": "4 Hf at 2.72 Å, 4 Ni at 2.72 Å and 4 Ir at 2.77 Å [cuboctahedron]"}, "shortest_distances_of_other_pairs_Å": {"Hf–Hf": 3.79, "Ni–Ni": 3.79}, "lowest_mixture_of_other_formulas": [{"formula": "HfIr3", "space_group": "Pm-3m", "share_of_atoms": 0.5, "formation_energy_eV_per_atom": -0.848, "structure_is_from": "the Materials Project"}, {"formula": "HfNi2Ir", "space_group": "P4/mmm", "share_of_atoms": 0.5, "formation_energy_eV_per_atom": -0.618, "structure_is_from": "Alexandria"}], "energy_above_that_mixture_meV_per_atom": 13}, "structure": {"cell": {"a": 3.919, "c": 3.786}, "sites": [["Hf", "1a", 0, 0, 0], ["Ni", "1c", 0.5, 0.5, 0], ["Ir", "2e", 0, 0.5, 0.5]], "relaxed_in": "r²SCAN", "before_relaxation": {"source": "a calculated one from the Alexandria database", "space_group": "P4/mmm", "cell": {"a": 3.936, "c": 3.834}, "sites": [["Hf", "1a", 0, 0, 0], ["Ni", "1c", 0.5, 0.5, 0], ["Ir", "2e", 0, 0.5, 0.5]]}}, "notes_on_the_results": {"notes": ["The relaxed crystal is itself among the listed phases, one from Alexandria.", "No lower state came from starting with parallel or opposed spins."]}, "run_times": {"relaxation_and_ground_state": ["The learned potential PET-OMat, first guess at the structure, which DFT may not use (4 atoms): 7 s on 4 vCPUs (Intel Xeon).", "r²SCAN single point, 16 runs: from 6 s (4 atoms, 588 k-points, light settings) to 22 s (8 atoms, 320 k-points, spin-polarised, light settings) on 4 vCPUs (AMD EPYC), summing to 3.0 min.", "r²SCAN relaxation (4 atoms, 640 k-points, 6 steps): 13 s on 4 vCPUs (AMD EPYC).", "r²SCAN relaxation (4 atoms, 3,456 k-points, 5 steps): 12 s on 16 vCPUs (AMD EPYC).", "r²SCAN single point with band energies (4 atoms, 686 k-points, bands at 333 k-points): 11 s on 4 vCPUs (AMD EPYC).", "r²SCAN single point with density of states (4 atoms, 2,662 k-points): 22 s on 4 vCPUs (AMD EPYC).", "r²SCAN+SOC single point with density of states (4 atoms, 2,662 k-points): 20 s on 16 vCPUs (AMD EPYC).", "Together these used 24 vCPU-minutes."]}}